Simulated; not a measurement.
{"formula": "YCu2Te3", "space_group": "C2/m", "property": "band gap", "method": {"name": "HSE06, without phonons or spin–orbit coupling, but for the values that name the coupling", "program": "dft", "known_error": "In our tests HSE06 closed several narrow gaps, of up to 0.3 eV, and an optical one of 0.75 eV. A zero can also be false where the real crystal has a lower symmetry."}, "notes": ["The calculation keeps the crystal's symmetry, so it could miss a gap that needs orbitals or charges to order, or atoms to pair."], "values": {"band_gap_eV": 0.0, "band_gap_with_spin_orbit_eV": 0.0}, "structure": {"cell": {"a": 21.337, "b": 4.074, "c": 7.522, "beta": 100.24}, "sites": [["Y", "4i", 0.1524, 0, 0.0268], ["Cu", "4i", 0.2112, 0, 0.416], ["Cu", "4i", 0.4504, 0, 0.8563], ["Te", "4i", 0.0883, 0, 0.3523], ["Te", "4i", 0.2486, 0, 0.7596], ["Te", "4i", 0.4308, 0, 0.1879]], "relaxed_in": "r²SCAN+rVV10", "starting_structure": "a calculated one from the Alexandria database"}, "ground_state": {"method": "r²SCAN+rVV10", "program": "dft", "energy_above_hull_meV_per_atom": 59, "band_gap_eV": 0.0, "band_gap_with_spin_orbit_eV": 0.0, "magnetic_order": "none"}, "notes_on_the_results": {"notes": ["When HSE06 is made self-consistent with spin–orbit coupling, there is still no gap."]}, "run_times": {"this_property": ["HSE06 single point with band energies (12 atoms, 64 k-points, bands at 7 k-points): 6.2 min on 16 vCPUs (AMD EPYC).", "HSE06 single point (12 atoms, 64 k-points): 4.3 min on 16 vCPUs (Intel Xeon).", "r²SCAN+SOC single point with band energies (12 atoms, 96 k-points, with a search for the band edges over many further k-points): 36 s on 16 vCPUs (Intel Xeon).", "HSE06+SOC single point with band energies (12 atoms, 64 k-points, bands at 3 k-points): 16 min on 16 vCPUs (Intel Xeon).", "r²SCAN single point (12 atoms, 36 k-points): 11 s on 4 vCPUs (Intel Xeon 6975P-C).", "r²SCAN single point (12 atoms, 288 k-points): 29 s on 16 vCPUs (Intel Xeon).", "r²SCAN single point with band energies (12 atoms, 150 k-points, bands at 225 k-points): 36 s on 16 vCPUs (Intel Xeon).", "Together these used 7.6 vCPU-hours."]}}